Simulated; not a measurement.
{"property": "XPS core-level shifts at a defect", "host": "wurtzite AlN", "formula": "AlN", "space_group": "P6_3mc", "defect": "C on a site of Al", "symbol": "C_Al(+1)", "charge": 1, "series": ["Core-level shifts of C in wurtzite AlN", "Core-level shifts of the host's atoms around a guest on a site of Al in wurtzite AlN"], "method": "Every value is calculated by DFT, and not measured, in the plane-wave PAW program VASP 6.6.1. The cell has 160 sites, on a lattice from r²SCAN in our DFT code, with one mean-value k-point, a cutoff of 410 eV and the PAW files Al_GW, C and N. The start is the lowest state of this charge in an earlier search of many sites, shapes and spins, in r²SCAN and HSE06. Its relaxation is in the meta-GGA r²SCAN, as a closed shell. That state's bonds, charges and core levels are used to choose at most three atoms, within 5.5 Å of the defect. On that structure, r²SCAN, the screened hybrid HSE06 and the GGA PBEsol give each one's binding energy as the difference of two total energies (ΔSCF), without and with a whole core hole. Its electron leaves the cell, the valence electrons relax, and the atoms and the other core electrons are held. The hole has no spin, and there is no spin–orbit coupling. Such an energy holds a constant of the PAW file, so only its shift is given, from a reference in the same supercell. Our own code aligns each cell with the perfect one by its far atoms' core levels, and takes out the potential of a charged defect's images, as Kumagai and Oba's point charges (Phys. Rev. B 89, 195205) in the crystal's calculated static permittivity. Bader charges are from critic2, with the smooth valence density summed in the whole density's basins, so they can differ from all-electron ones. The warm-ups start from neutral atoms' density, which in a charged cell draws a harmless warning from VASP's mixer (BRMIX).", "definitions": "A positive shift is to a higher binding energy. It's that between two peaks of one sample, with one Fermi level, in the limit of few defects. A defect that moves the Fermi level also moves all the peaks together, which isn't counted. A charged defect's own potential is counted, with no screening by free carriers or by a nearby defect of the other sign. The initial-state part is from the Kohn–Sham core level in the ground state, and the screening part is the rest, which is negative where the electrons screen the hole better than at the reference. The final state is the one that an SCF with a closed shell reached, and there are no satellites, widths or intensities. Few atoms lie beside a dilute defect, so a shift doesn't show that its peak could be seen. A small v is a vacancy.", "lab_check": "This method missed its lab check, whose mark was a mean miss of 25%. On 36 shifts of a host's atom with one or two known bonds changed, r²SCAN's mean miss was 0.63 eV, or 56% of the measured shifts' mean size (59% in HSE06 and 52% in PBEsol). Of the 34 that were measured at 0.3 eV or more, it gave 33 the right sign and 1 almost no shift, but it gave the smaller shift of Si–H in silicon the wrong sign. All are lines of O, C, Si, Ge or As, so no metal's line was checked, and none was measured at a lone defect in a bulk crystal. They are of the same bond at a surface, at an interface or in a film, where its strain, screening and charge differ. Our shift was too large in 13 of the 14 where our defect was charged (mostly O–H), and too small in 15 of the 22 where it was neutral. On 6 shifts between two forms of a guest, mostly in heavily doped or implanted samples, r²SCAN's mean miss was 2.55 eV (89%), with every sign right. Most of that miss is from two shifts in SiO₂ between forms of opposite charge, which it made about 2.5 times too large.", "known_error": "In our tests in r²SCAN, a cell about twice as large moved 35 shifts at 16 charged defects by a mean 0.02 eV (1.5% of their mean size) and at most 0.08, and 12 shifts at 6 neutral ones by a mean 0.04 eV (6%) and at most 0.15, at a deep defect in silicon. A cutoff of 600 eV with harder PAW files for the light elements moved 20 shifts by a mean 0.01 eV (0.7%). Like atoms' core levels in the perfect cells differ by up to 0.04 eV, and mostly by under 0.01, so a shift of under 0.1 eV means little. Searching 47 defects again, with three times the random moves, found a state that was over 0.1 eV lower at 5 of their 154 stable charges (3%), all in oxides.", "notes": ["In our tests on a few gas molecules, the frozen core of this PAW file for Al put two Al 2p shifts a mean 0.15 eV (12%) off all-electron ΔSCF's in PySCF."], "lines": [{"line": "C 1s", "atom": "C1", "which": "the defect's own C", "neighbours_in_r²SCAN": "4 N at 1.57 to 1.59 Å", "Bader_charge_in_r²SCAN_e": 0.99, "against": "the line of C_N(-1) in the same crystal", "shift_eV": {"r²SCAN": 9.49, "HSE06": 9.56, "PBEsol": 9.01}, "agreement_between_methods": "The three methods agree on the sign. They span 0.55 eV, or 6% of their mean size.", "parts_in_r²SCAN_eV": {"initial_state": 9.29, "screening": 0.2}, "alignment_and_images_included_in_r²SCAN_eV": 0.77, "reference_sites_in_r²SCAN": [{"neighbours": "4 Al at 1.89 to 1.91 Å", "Bader_charge_e": -2.94}]}, {"line": "N 1s", "atom": "N5", "which": "the N whose bonds the defect changes most, or one of several such, which is on or near a site of its own, 1.6 Å from the nearest part of the defect", "neighbours_in_r²SCAN": "1 C at 1.59 Å and 3 Al at 2.00 Å", "Bader_charge_in_r²SCAN_e": -1.86, "against": "the line of N in the perfect crystal", "shift_eV": {"r²SCAN": 1.56, "HSE06": 1.6, "PBEsol": 1.53}, "agreement_between_methods": "The three methods agree on the sign. They span 0.07 eV, or 4% of their mean size.", "parts_in_r²SCAN_eV": {"initial_state": 1.8, "screening": -0.24}, "alignment_and_images_included_in_r²SCAN_eV": 0.35, "reference_sites_in_r²SCAN": [{"neighbours": "4 Al at 1.89 to 1.90 Å", "Bader_charge_e": -2.4}]}, {"line": "Al 2p", "atom": "Al17", "which": "of the Al at and around the defect, the one with the largest initial-state shift, which is on or near a site of its own, 3.1 Å from the nearest part of the defect", "neighbours_in_r²SCAN": "4 N at 1.86 to 2.00 Å", "Bader_charge_in_r²SCAN_e": 2.39, "against": "the line of Al in the perfect crystal", "shift_eV": {"r²SCAN": 0.68, "HSE06": 0.69, "PBEsol": 0.66}, "agreement_between_methods": "The three methods agree on the sign. They span 0.03 eV, or 4% of their mean size.", "parts_in_r²SCAN_eV": {"initial_state": 0.71, "screening": -0.03}, "alignment_and_images_included_in_r²SCAN_eV": 0.33, "reference_sites_in_r²SCAN": [{"neighbours": "4 N at 1.89 to 1.90 Å", "Bader_charge_e": 2.4}]}], "structure_in_r²SCAN": {"shape": "One C lies on a 4-fold site of Al, with 4 N at 1.57 to 1.59 Å.", "largest_force_eV_per_Å": 0.01, "triplet_above_the_closed_shell_at_this_structure_and_k_point_eV": 5.21, "nearest_and_most_shifted_atoms": {"columns": "atom, x, y and z (Å from the defect's middle), Bader charge (e), and initial-state shift (eV; Al 2p, C 1s and N 1s) from its own site in the perfect crystal, or for one of the defect's own atoms from its reference", "rows": ["C1 0.000 0.000 0.000 +0.99 +9.29", "N2 0.000 -0.001 1.573 -1.86 +1.69", "N3 0.000 1.494 -0.522 -1.86 +1.79", "N4 1.297 -0.748 -0.521 -1.86 +1.80", "N5 -1.296 -0.749 -0.521 -1.86 +1.80", "Al6 1.552 -0.896 2.398 +2.39 +0.64", "Al7 0.000 1.791 2.399 +2.39 +0.64", "Al8 -1.553 -0.896 2.398 +2.39 +0.65", "Al9 1.503 -0.866 -2.502 +2.39 +0.61", "Al10 0.000 1.733 -2.504 +2.39 +0.60", "Al11 -1.503 -0.868 -2.502 +2.39 +0.61", "Al12 -1.561 2.627 -0.010 +2.39 +0.68", "Al13 1.561 2.629 -0.010 +2.39 +0.68", "Al14 1.497 -2.667 -0.007 +2.39 +0.68", "Al15 -1.497 -2.668 -0.008 +2.39 +0.68", "Al16 3.065 0.037 -0.011 +2.39 +0.71", "Al17 -3.065 0.035 -0.011 +2.39 +0.71"]}, "references": {"C_N(-1)": "One C lies on a 4-fold site of N, with 4 Al at 1.89 to 1.91 Å."}, "primitive_cell_Å": ["3.1071 0.0000 0.0000", "-1.5536 2.6908 0.0000", "0.0000 0.0000 4.9789"], "supercell_matrix": [[-4, 0, 0], [1, -2, 2], [2, 5, 0]], "nearest_image_Å": 12.4}, "run_times": ["r²SCAN relaxation in VASP, with core levels and a triplet's single point, 2 runs (160 atoms): 406 to 638 s each on 16 vCPUs (AMD EPYC).", "r²SCAN relaxation of the perfect cell in VASP, with core levels (160 atoms): 205 s on 16 vCPUs (AMD EPYC).", "r²SCAN single point in VASP, and its Bader charges in critic2, 3 runs (160 atoms): 134 to 312 s each on 16 vCPUs (AMD EPYC).", "r²SCAN single points without a core hole and with each, in VASP, from a semilocal warm-up, 4 runs (160 atoms): 252 to 532 s each on 16 vCPUs (AMD EPYC).", "HSE06 single point without a core hole, in VASP, from a semilocal warm-up, 3 runs (160 atoms): 586 to 636 s each on 16 vCPUs (AMD EPYC, Intel Xeon).", "HSE06 single point with a core hole, in VASP, from a semilocal warm-up, 6 runs (160 atoms): 383 to 589 s each on 16 vCPUs (AMD EPYC, Intel Xeon).", "PBEsol single points without a core hole and with each, in VASP, from a semilocal warm-up, 4 runs (160 atoms): 89 to 253 s each on 16 vCPUs (AMD EPYC, Intel Xeon).", "PBEsol single point without a core hole, in VASP, from a semilocal warm-up (160 atoms): 59 s on 16 vCPUs (Intel Xeon)."]}